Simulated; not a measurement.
{"formula": "Ba5Re3O15Cl", "space_group": "P6_3cm", "property": "point defect", "of": {"defect": "Cl on O's site", "site": ["O", "12d", 0.1316, 0.3897, 0.9353]}, "method": {"name": "r²SCAN supercell at one k-point, searched from several starting structures in PBEsol, corrected for its size, and set against HSE06's band edges", "program": "VASP 6.6.1, with our DFT code for the band edges and the permittivity, and pydefect 0.10.1 for the correction"}, "notes": ["Charges from +1 to −1 were calculated, in a supercell of 96 atoms whose images lie 11.0 Å apart. There, at one mean-value k-point, away from Γ, VASP relaxed twelve defect structures with PBEsol, and then, with r²SCAN, the best at each charge that the defect held. A relaxation stops, often at its first step in the second functional, once it is predicted to gain under 4 meV more in the first or 8 meV in the second, and that gain is counted. One that runs out of steps may have up to 50 meV left. The size correction (after Kumagai and Oba) uses a static permittivity of 10.9 to 12.0 by axis. Of three sites it is on the one that is lowest at a charge of +1, by 0.21 and 1.15 eV in PBEsol. Its other charges were started only there, and on another site its levels may differ.", "The band edges are HSE06's, by our DFT code, 4.1 eV apart. Aligned by the mean electrostatic potential, HSE06's valence-band top lies 0.75 eV below r²SCAN's, and its conduction-band bottom 0.34 eV above r²SCAN's, whose gap is 3.01 eV with the supercell's settings. These values leave out spin–orbit coupling, which narrows the ground state's gap by 0.03 eV. Unless it is said below, a deep level stays put while those edges move, so its depth changes by that edge's shift.", "Only the nearest neighbours are listed, so longer bonds may be left out.", "The remaining notes are on the crystal's structure and ground state.", "The gap in r²SCAN is typically 20 to 30% too narrow, by our tests."], "caution": "Some of these results are doubtful; see the notes after them.", "structure": {"cell": {"a": 10.963, "c": 7.811}, "sites": [["Ba", "4b", "1/3", "2/3", 0], ["Ba", "6c", 0.2632, 0, 0.2396], ["Re", "6c", 0.3916, 0, 0.7946], ["O", "6c", 0.2965, 0, 0.6165], ["O", "12d", 0.1304, 0.5527, 0.2551], ["O", "12d", 0.1316, 0.3897, 0.9353], ["Cl", "2a", 0, 0, 0.4565]], "relaxed_in": "r²SCAN", "starting_structure": "a calculated one from the Materials Project"}, "values": {"stable_charges": null, "transition_levels": null, "formation_energy_with_fermi_level_at_valence_band_top_eV": null, "formation_energy_with_fermi_level_in_mid_gap_eV": null}, "ground_state": {"method": "r²SCAN", "program": "our DFT code", "energy_above_hull_meV_per_atom": 0, "magnetic_order": "none"}, "notes_on_the_results": {"notes": ["The defect's levels aren't settled, since at a charge of −1 a run didn't finish or didn't settle.", "The study goes on without counting those runs of the defect, so none of the numbers below is settled. That leaves no calculated state at a charge of −1, though one there may be stable. It may lie far lower, so any formation energy below may be far too high, and any charge beyond those that were calculated is a guess. As the Fermi level rises through the gap, the defect's charge goes from +1 to 0. (+1/0) lies 2.85 eV above the valence-band top and 1.25 eV below the conduction-band bottom. A missing state could only deepen the donor level.", "At a charge of +1, it has 1 Re at 2.51 Å, 3 O at 2.72 to 2.79 Å and 3 Ba at 2.94 to 3.06 Å, where O had 1 Re at 1.82 Å, 3 O at 2.50 to 2.86 Å and 3 Ba at 2.77 to 2.89 Å, and lies 0.4 Å off the site. At a charge of 0, with one unpaired electron and 70% of the atoms' spin on one Re, it has 1 Re at 2.57 Å, 5 O at 2.72 to 3.09 Å and 3 Ba at 2.91 to 2.99 Å, where O had 1 Re at 1.82 Å, 5 O at 2.50 to 3.10 Å and 3 Ba at 2.77 to 2.89 Å, and lies 0.5 Å off the site.", "Formation energy, not settled: 0.95 eV with the Fermi level in mid-gap (−1.10 eV at the valence-band top and 1.74 eV at the conduction-band bottom), under the conditions of growth that favour the defect most, with chemical potentials, counted from the elements at 0 K, of −2.21 eV for Cl and −2.52 eV for O, in equilibrium with elemental Re, solid BaReO₄Cl (structure by analogy) and solid BaCl₂ from the Materials Project. Under the conditions that favour it least, it costs 3.10 eV more. Where the energy is below zero, the defect would form until it had moved the Fermi level.", "At a charge of 0 the defect can capture a hole from the valence-band top, which frees 2.85 eV. Its luminescence isn't settled, since its levels aren't, so these numbers are only for information. The atoms then move, by 4.8 amu^½ Å in mass-weighted distance, and give 1.04 eV to phonons, so the emission peaks at 1.81 eV. Of that relaxation, 0.26 eV is the correction for the cell's size, mostly for the ions' polarisation beyond it. The motion and its forces are only those within the cell. By the forces that set off that motion, the phonons' mean energy is 64 meV, and so the Huang–Rhys factor is 16. That makes the band 0.61 eV wide at half its height in the cold, and 0.66 eV at 300 K. The two states' parabolas cross 0.79 eV up, which is the classical barrier to capture without light. Any error in HSE06's gap passes into these energies.", "At a charge of −1 at least one starting structure didn't settle, or rearranged the whole cell, and is left out. At a charge of −1 the extra electrons spread widely from each of the search's usual starting structures that settled in PBEsol, whose conduction band lies too low. A DX centre isn't ruled out."], "on_the_method": {"known_error": "This sort of defect wasn't checked systematically, but donors' levels deeper than 0.1 eV were 0.4 eV from measured ones on average, and anion vacancies' 0.6 eV; formation energies were 0.5 eV off for Schottky and Frenkel pairs, nearly all in halides, and a like calculation of neutral oxygen vacancies was 0.8 eV off."}}, "run_times": {"this_property": ["Our DFT code, r²SCAN single point (48 atoms, 3×3×3 k-mesh): 29 s on 4 vCPUs (AMD EPYC 9R45).", "Our DFT code, HSE06 single point with band energies (48 atoms, 12 k-points, bands at 1 k-point): 3.5 min on 32 vCPUs (Intel Xeon).", "Our DFT code, r²SCAN single point with band energies (48 atoms, 36 k-points, bands at 4 k-points): 27 s on 16 vCPUs (Intel Xeon).", "Our DFT code, r²SCAN DFPT Γ-point phonons, permittivity and Born charges with their ground state (48 atoms, 3×3×3 k-mesh, further k-points of its own for the field's response): 11 s on one H100 GPU.", "pydefect, finite-size charge corrections, 11 runs: 2 to 3 s each on 4 vCPUs, summing to 28 s.", "Its runs, timed or not, include those on the perfect crystal, and any on an element, but not those behind its hull of competing phases."]}}